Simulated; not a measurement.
{"formula": "Hg2Pt3O8", "space_group": "R-3m", "property": "refractive index and optical absorption", "method": {"name": "r²SCAN by independent particles, moved to HSE06's gap, without excitons, local fields, phonons or spin–orbit coupling", "program": "dft", "known_error": "In our tests on 54 crystals with direct gaps over 1.2 eV, it missed the refractive index measured below the gap by 3% on average, while Abbe numbers were about a quarter too high, and absorption near the edge was often only half the measured."}, "notes": ["The onsets share the error of HSE06's gap. We have no test on such crystals, and in our tests on nine compounds of Pd, Pt or Ir without moments, none an oxide, fluoride or chloride, HSE06 missed the measured gap by 0.3 eV on average, either way."], "caution": "Some of these results are doubtful; see the notes after them.", "values": {"refractive_index_at_long_wavelengths": 2.52, "electronic_permittivity": 6.37, "refractive_index_at_589_nm": 2.7, "refractive_index_at_589_nm_by_polarisation": {"across c": 2.71, "along c": 2.68}, "birefringence_at_long_wavelengths": 0.071, "birefringence_at_589_nm": 0.031, "abbe_number": null, "onset_of_direct_absorption_at_1_per_μm_eV": 2.86, "onset_above_band_gap_eV": 0.65, "onset_of_direct_absorption_at_10_per_μm_eV": 3.34, "direct_absorption_at_589_nm_per_μm": 0, "efficiency_of_an_ideal_solar_cell_0.5_μm_thick_by_direct_absorption_percent": 6.9}, "structure": {"cell": {"a": 6.202, "c": 15.686}, "sites": [["Hg", "6c", 0, 0, 0.3564], ["Pt", "9d", 0.5, 0, 0.5], ["O", "6c", 0, 0, 0.1053], ["O", "18h", 0.147, 0.853, 0.2364]], "relaxed_in": "r²SCAN", "starting_structure": "a guess, made by putting other elements into another crystal's structure, and relaxing or resizing it with learned potentials"}, "ground_state": {"method": "r²SCAN", "program": "dft", "energy_above_hull_meV_per_atom": 0, "magnetic_order": "none"}, "notes_on_the_results": {"notes": ["Every transition is moved up by 1.18 eV, which makes the least direct gap 2.21 eV, as in HSE06. That is also its band gap.", "The transition across r²SCAN's least direct gap, at Γ, is forbidden or nearly so: its Kane energy 2|p|²/m is under 0.01 eV. The first transition at that point whose mean Kane energy is 1 eV or more lies 1.63 eV higher.", "Direct absorption that is under 1 per μm, but can still matter in a thick piece, begins at the least direct gap of 2.21 eV.", "Up to 9 eV, the mean ε₂, smoothed by 0.1 eV, has peaks of 9.4 at 5.2 eV and 5.0 at 8.1 eV.", "The mean index rises by 0.1773 from 656 to 486 nm, for an Abbe number of 9.6, which doesn't count, since the crystal absorbs at or near those wavelengths.", "Sunlight (AM1.5G) offers 10.5 mA/cm² above the band gap of 2.21 eV, of which a film 500 nm thick on a mirror, with no reflection at its front, absorbs 4.0. With only the radiative loss of a perfect absorber with that gap, a film's efficiency would be 6.9%. That is as uncertain as the absorption near the edge.", "The shift exceeds the gap that it corrects, so the strength of the absorption near the edge is uncertain. If p, d or f levels of Hg and Pt form a band edge, spin–orbit coupling mixes them, which can brighten a weak or forbidden transition, though not one that parity forbids.", "The remaining notes are on the crystal's structure and ground state.", "In our tests on compounds of Rh, Ir, Pd, Pt or Au with oxygen or a halogen, so narrow a gap in r²SCAN was typically 45 to 65% narrower than HSE06's, which may itself be too wide."]}, "run_times": {"this_property": ["HSE06 single point with band energies (13 atoms, 108 k-points, bands at 1 k-point): 60 s on 16 vCPUs (Intel Xeon).", "r²SCAN single point with independent-particle optics (13 atoms, 98 k-points, 125 bands, k·p interpolation between the k-points): 40 s on 4 vCPUs (AMD EPYC).", "r²SCAN single point with independent-particle optics (13 atoms, 98 k-points, 1 k-point for the optics, 33 empty bands): 19 s on 4 vCPUs (Intel Xeon).", "Together these used 20 vCPU-minutes."]}}